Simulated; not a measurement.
{"formula": "Zn2Si2SbAs3", "space_group": "C2", "property": "point defect", "of": {"defect": "P on Si's site"}, "method": {"name": "DD-RSH-CAM supercell at one k-point, with the atoms held where r²SCAN left them after a search in PBEsol, and corrected for its size", "program": "Our DFT code for the hybrid's energies, with VASP 6.6.1 for the search and the defect's orbitals, our DFT code for the band gap and the permittivities, and pydefect 0.10.1 for the correction", "known_error": "Seventeen donors' levels were 0.19 eV from measured ones on average, but the six deeper than 0.1 eV were 0.4 off and the worst 1.7. Those checks against measurement, and any on this hybrid's levels in the notes, took its energies from VASP, and weren't repeated with our DFT code's, which are used here."}, "notes": ["Charges from +1 to −1 were calculated, in a supercell of 48 atoms whose images lie 10.6 Å apart. There, at one mean-value k-point, away from Γ, VASP relaxed eleven defect structures with PBEsol, and then, with r²SCAN, the best at each charge that the defect held. A relaxation stops, often at its first step in the second functional, once it is predicted to gain under 4 meV more in the first or 8 meV in the second, and that gain is counted. One that runs out of steps may have up to 50 meV left. The size correction (after Kumagai and Oba) uses a static permittivity of 13.1 to 13.9 by axis.", "Only the nearest neighbours are listed, so longer bonds may be left out."], "caution": "Some of these results are doubtful; see the notes after them.", "values": {"host_band_gap_eV": 1.4, "stable_charges": [1, 0, -1], "transition_levels": [{"charges": "+1/0", "above_valence_band_eV": 1.1, "below_conduction_band_eV": 0.3}, {"charges": "0/-1", "above_valence_band_eV": 1.32, "below_conduction_band_eV": 0.08}]}, "structure": {"cell": {"a": 12.498, "b": 5.71, "c": 5.738, "beta": 116.67}, "sites": [["Zn", "4c", 0.1306, 0, 0.8673], ["Si", "4c", 0.1291, 0.5255, 0.3906], ["Sb", "2a", 0, 0.2702, 0], ["As", "2b", 0, 0.755, 0.5], ["As", "4c", 0.2499, 0.2658, 0.7359]], "relaxed_in": "r²SCAN", "starting_structure": "a calculated one, made by putting other elements into a structure from the Materials Project or the Crystallography Open Database and relaxing it with the learned potential PET-OMat"}, "ground_state": {"method": "r²SCAN", "program": "our DFT code", "energy_above_hull_meV_per_atom": 32, "magnetic_order": "none"}, "notes_on_the_results": {"notes": ["VASP then ran DD-RSH-CAM on three of the defect's structures and on the perfect cell, with the atoms held. Those are the states that were stable in r²SCAN or might become so, and the hybrid hasn't tested any other charge. The valence-band top is the perfect cell's highest level, moved by r²SCAN's step from its k-point to the true top, and the gap of 1.4 eV is DD-RSH-CAM's by our DFT code. These values leave out spin–orbit coupling, which narrows the ground state's gap by 0.09 eV. DD-RSH-CAM's share of exact exchange falls from 100% at short range to 8% at long range, which is the inverse of the crystal's electronic permittivity, and is half way between at 0.4 Å. Our DFT code then ran each of VASP's DD-RSH-CAM supercells again, with its own PAW files, starting from VASP's spins, and sought no other spin. The hybrid's energies and forces, the potentials for its size corrections and the perfect cell's levels are all our DFT code's. VASP's runs give only the shapes and heights of the defect's orbitals, which decide whether a state counts, and the atoms' shares of the spin.", "As the Fermi level rises through the gap, the defect's charge goes from +1 to 0, then −1. (+1/0) lies 1.10 eV above the valence-band top and 0.30 eV below the conduction-band bottom. (0/−1) lies 1.32 eV above the valence-band top and 0.08 eV below the conduction-band bottom.", "Counting from the valence-band top, the study from r²SCAN's energies, in HSE06's gap of 1.4 eV, has (+1/0) at 0.98 eV; (0/−1) at 1.28 eV. That puts (+1/0) 0.40 eV and (0/−1) 0.10 eV below HSE06's conduction-band bottom.", "At a charge of +1, it has 3 As at 2.35 to 2.40 Å and 1 Sb at 2.56 Å, where Si had 3 As at 2.38 Å and 1 Sb at 2.55 Å. At a charge of 0, with one unpaired electron and 72% of the atoms' spin on three As and one P, it has 3 As at 2.40 to 2.47 Å and 1 Sb at 2.57 Å, where Si had 3 As at 2.38 Å and 1 Sb at 2.55 Å. At a charge of −1, it has 3 As at 2.45 to 2.53 Å and 1 Sb at 2.58 Å, where Si had 3 As at 2.38 Å and 1 Sb at 2.55 Å.", "The charge 0 is stable by only 0.11 eV, which is within this method's error, so it may not be stable at all. The level (0/−1) lies so near the conduction-band bottom that the charge −1 may not be stable.", "The remaining notes are on the crystal's structure and ground state.", "Without spin–orbit coupling, a narrow gap in r²SCAN of a compound of Sb, Te, Hg or Tl can be too wide as well as too narrow."]}, "run_times": {"this_property": ["Our DFT code, r²SCAN DFPT permittivity and Born charges with their ground state (8 atoms, 128 k-points, 432-point k-mesh for the density and further k-points of its own for the field's response): 20 min on 4 vCPUs (Intel Xeon Platinum 8488C).", "Our DFT code, RPA@r²SCAN dielectric matrix at one q-point with its ground state (8 atoms, 4 k-points, 763 empty bands, 150 eV screening cutoff): 10 s on 16 vCPUs (AMD EPYC).", "Our DFT code, DD-RSH-CAM single point (8 atoms, 75 k-points): 87 s on 16 vCPUs (AMD EPYC).", "Our DFT code, DD-RSH-CAM's screened stand-in single point with band energies (8 atoms, 75 k-points, bands at 2 k-points): 78 s on 16 vCPUs (AMD EPYC).", "Our DFT code, r²SCAN single point (8 atoms, 48 k-points): 6 s on 4 vCPUs (AMD EPYC 9R45).", "Our DFT code, HSE06 single point with band energies (8 atoms, 75 k-points, bands at 2 k-points): 1.7 min on 16 vCPUs (AMD EPYC).", "Our DFT code, r²SCAN single point with band energies (8 atoms, 5×5×5 k-mesh, bands at 4 k-points): 13 s on 4 vCPUs (Intel Xeon 6975P-C).", "Our DFT code, r²SCAN DFPT Γ-point phonons, permittivity and Born charges with their ground state (8 atoms, 128 k-points, 432-point k-mesh for the density and further k-points of its own for the field's response): 4.8 min on 16 vCPUs (AMD EPYC).", "pydefect, finite-size charge corrections, 14 runs: 2 to 3 s each on 4 vCPUs, summing to 35 s.", "Our DFT code, DD-RSH-CAM single point of a supercell, 4 runs (48 atoms, 1 k-point): from 52 s to 5.7 min (spin-polarised) on 4 vCPUs (Intel Xeon), summing to 11 min.", "Its runs, timed or not, include those on the perfect crystal, and the semilocal search for the defect's structures."]}}